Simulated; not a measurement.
{"formula": "SrSe", "space_group": "Fm-3m", "property": "the elastic constants, and the bulk, shear and Young's moduli, in a hybrid", "method": {"name": "small strains in a hybrid, starting from the crystal as relaxed in r²SCAN0", "program": "dft", "run_in": "r²SCAN0", "as_run": ["The DFT code strained the relaxed crystal in r²SCAN0. Its stresses are corrected for a coarse k-mesh by runs of r²SCAN."], "in_general": "The crystal is strained slightly along each independent direction, in the hybrid that relaxed it and its own magnetic order. Each cell's atoms are relaxed on a coarse k-mesh, and r²SCAN's change of stress on a fine one corrects for that, except in a magnetic or correlated insulator, or where a strain nearly closes r²SCAN's gap. The moduli are Hill's means at 0 K. The DFT code relaxes the crystal and each strained cell's atoms, and gives the stresses. Our own scripts combine them and fit the constants."}, "notes": ["The DFT code strained the relaxed crystal in r²SCAN0. Its stresses are corrected for a coarse k-mesh by runs of r²SCAN."], "values": {"bulk_modulus_in_GPa": 46, "shear_modulus_in_GPa": 31, "Young's_modulus_in_GPa": 76}, "structure": {"cell": {"a": 6.259}, "sites": [["Sr", "4a", 0, 0, 0], ["Se", "4b", 0.5, 0.5, 0.5]], "relaxed_in": "r²SCAN0", "starting_structure": "a measured one from the Crystallography Open Database"}, "notes_on_the_results": {"notes": ["Elastic constants in GPa (atoms relaxed under strains of about 1%): C₁₁ = 107, C₁₂ = 16.0, C₄₄ = 23.8.", "A polycrystal, by Hill's mean: bulk modulus 46.4 GPa, shear modulus 30.9 GPa, Young's modulus 75.9 GPa, Poisson's ratio 0.23.", "Held at the hybrid's lattice and not its own, and with its atoms relaxed, r²SCAN gives a bulk modulus of 46.3 GPa and a shear modulus of 30.4 GPa."]}, "run_times": {"this_calculation": ["r²SCAN relaxation in a fixed cell for the elastic constants, 3 runs (2 atoms, 7×7×7 k-mesh, 1 step): 2 to 3 s each on 4 vCPUs (AMD EPYC), summing to 8 s.", "r²SCAN0 relaxation in a fixed cell for the elastic constants, 2 runs (2 atoms, 5×5×5 k-mesh, 1 step): 8 to 15 s each on 16 vCPUs (AMD EPYC).", "r²SCAN single point for the elastic constants, 4 runs (2 atoms): from 1 s (5×5×5 k-mesh) to 2 s (7×7×7 k-mesh) on 4 vCPUs (AMD EPYC), summing to 7 s.", "Together these used 7.1 vCPU-minutes."]}}